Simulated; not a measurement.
{"formula": "BaTiSi3O9", "space_group": "P-6c2", "property": "the elastic constants, and the bulk, shear and Young's moduli", "method": {"name": "small strains, starting from the crystal as relaxed in rVV10", "program": "VASP 6.6.1", "run_in": "rVV10", "as_run": ["VASP strained the relaxed crystal, in rVV10."], "in_general": "The cell is strained slightly along each independent direction, its atoms are relaxed, and the elastic constants are read from the stresses, in the ground state's own method and magnetic order. The moduli are Hill's means for a dense polycrystal at 0 K. They say how a perfect crystal gives at first, and nothing of when it yields or breaks. Our DFT code, VASP or ABINIT gives the forces and stresses, and our own scripts fit the constants to them. Outside our DFT code they also relax the atoms, and they correct VASP's stress for its cutoff."}, "notes": ["VASP strained the relaxed crystal, in rVV10."], "structure": {"cell": {"a": 6.701, "c": 9.88}, "sites": [["Ba", "2a", 0, 0, 0], ["Ti", "2c", "1/3", "2/3", 0], ["Si", "6k", 0.4467, 0.0443, 0.25], ["O", "6k", 0.4105, 0.273, 0.25], ["O", "12l", 0.0967, 0.4188, 0.1127]], "relaxed_in": "rVV10", "starting_structure": "a measured one from the Crystallography Open Database"}, "values": {"bulk_modulus_in_GPa": 114, "shear_modulus_in_GPa": 56, "Young's_modulus_in_GPa": 145}, "notes_on_the_results": {"notes": ["Elastic constants in GPa (atoms relaxed under strains of about 1%, x along a and y in the plane of a and b): C₁₁ = 183, C₁₂ = 67.0, C₁₃ = 80.5, C₃₃ = 206, C₄₄ = 54.4.", "A polycrystal, by Hill's mean: bulk modulus 114 GPa, shear modulus 56.3 GPa, Young's modulus 145 GPa, Poisson's ratio 0.29."]}, "run_times": {"this_calculation": ["The learned potential PET-OMat, finite-difference Hessian to precondition DFT's relaxation, 5 runs (28 atoms): 10 to 16 s each on 4 vCPUs (Intel Xeon), summing to 63 s.", "VASP, rVV10 relaxation in a fixed cell for the elastic constants, 5 runs (28 atoms, 75 k-points): from 3.4 min (2 steps) to 8.3 min (4 steps) on 32 vCPUs, summing to 27 min.", "Together these used 15 vCPU-hours."]}}